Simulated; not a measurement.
{"formula": "Na2ReF6", "space_group": "P4_2/mnm", "property": "relaxed structure and formation energy", "method": {"name": "r²SCAN", "program": "dft", "known_error": "On oxides and halides in our tests, it missed measured formation enthalpies by 0.07 eV per atom and volumes by 1% on average. Its competing phases and elements may have used any of our builds. Put on one zero, their energies agreed within 0.13 meV per atom in nine of ten, but about one magnetic run in fifty ended in another state."}, "notes": ["A learned potential took the relaxation's first steps, and DFT finished it. No distortion of lower symmetry was looked for, except any that an order of spins or orbitals brings, so the crystal may be unstable against one.", "The values with spin–orbit coupling rest on a further run, with no atom moved and the spins started along c. All the others leave it out.", "The hull is built from a list of measured and predicted phases of these elements, in the same method. Most of those were relaxed by a learned potential and then loosely by DFT, which in a few left the potential's cell as it was.", "In our tests the cohesive energies of 22 transition metals missed by 0.4 eV per atom on average, and a compound carries its elements' errors in proportion.", "A label such as F1 counts that element's sites, in the structure's order.", "The formation energy is relative to bcc Na, hcp Re and F₂ molecules.", "With spin–orbit coupling a gap in r²SCAN is usually too narrow, so it needn't be nearer the real one than the gap without.", "The magnetic orders were compared without spin–orbit coupling, which is strong on Re, and can change which is lowest.", "r²SCAN can choose the wrong magnetic order, or give one to a crystal that really has none."], "caution": "Some of these results are doubtful; see the notes after them.", "structure": {"cell": {"a": 5.007, "c": 10.098}, "sites": [["Na", "4e", 0, 0, 0.3359], ["Re", "2a", 0, 0, 0], ["F", "4f", 0.2773, 0.2773, 0], ["F", "8j", 0.316, 0.316, 0.3545]], "relaxed_in": "r²SCAN", "before_relaxation": {"source": "a calculated one from the Open Quantum Materials Database", "space_group": "P4_2/mnm", "cell": {"a": 4.881, "c": 9.899}, "sites": [["Na", "4e", 0, 0, 0.3349], ["Re", "2a", 0, 0, 0], ["F", "4f", 0.2845, 0.2845, 0], ["F", "8j", 0.312, 0.312, 0.35]]}}, "values": {"formation_energy_eV_per_atom": -2.711, "energy_above_hull_meV_per_atom": 0, "cohesive_energy_eV_per_atom": 4.37, "band_gap_eV": 2.57, "gap_is_direct": false, "least_direct_gap_eV": 4.08, "density_g_per_cm3": 4.54, "volume_Å3_per_atom": 14.07, "magnetic_order": "ferromagnetic", "kind_of_order_is_decided_in_this_method": false, "net_moment_μB_per_formula_unit": 3.0, "formation_energy_with_spin_orbit_eV_per_atom": -2.703, "band_gap_with_spin_orbit_eV": 2.34, "dimensions_of_bonding": 3, "is_polar": false, "nearest_neighbours_Å": {"Re–F": 1.96, "Na–F": 2.25}, "neighbours": {"Na": "6 F (2 at 2.25, 2 at 2.29 and 2 at 2.32 Å) [NaF₆ octahedron, angles 68 to 102°]", "Re": "6 F at 1.96 Å [ReF₆ octahedron, angles 83 to 97°]", "F1": "1 Re at 1.96 Å and 2 Na at 2.29 Å", "F2": "1 Re at 1.96 Å and 2 Na at 2.25 and 2.32 Å"}, "shortest_distances_of_other_pairs_Å": {"Na–Na": 3.31, "Na–Re": 3.39}, "lowest_mixture_of_other_formulas": [{"formula": "Na2ReF7", "space_group": "C2/c", "share_of_atoms": 0.889, "formation_energy_eV_per_atom": -2.674, "structure_is_from": "Alexandria"}, {"formula": "NaF", "space_group": "Fm-3m", "share_of_atoms": 0.089, "formation_energy_eV_per_atom": -2.951, "structure_is_from": "the Materials Project"}, {"formula": "Re", "share_of_atoms": 0.022}], "energy_above_that_mixture_meV_per_atom": -72}, "notes_on_the_results": {"notes": ["Another state ties with parallel spins, which are shown by convention.", "The lowest orders that were compared lie within 1 meV per magnetic atom of each other, so in this method the crystal would order only below about 10 K, if at all, unless other pairs of spins couple more strongly.", "Through its 6 F, Na shares edges with 1 Na and 1 Re, and corners with 4 Na (Na–F–Na 119°) and 4 Re. Through its 6 F, Re shares edges with 2 Na, and corners with 8 Na.", "Learned potentials relaxed some other structures of this formula and put them higher, and DFT didn't calculate them. The nearest is in space group P-3m1, and is estimated to lie about 95 meV per atom higher.", "The relaxed crystal is itself among the listed phases, one from OQMD.", "The magnetic order is undecided, since the lowest states are too close to rank with confidence.", "The band gap runs from the top of the valence bands at Z in the majority spin to the bottom of the conduction bands at Γ in the other. The least direct gap within one spin lies at Γ.", "Without a U, the gap in r²SCAN of a compound with moments on an open d shell can be several times too narrow."]}, "run_times": {"relaxation_and_ground_state": ["The learned potential PET-MAD, first guess at the structure, which DFT may not use (18 atoms): 14 s on 4 vCPUs (AMD EPYC).", "r²SCAN single point, 9 runs: from 15 s (18 atoms, 32 k-points, spin-polarised, light settings) to 47 s (18 atoms, 144 k-points, spin-polarised) on 4 vCPUs (Intel Xeon), summing to 4.6 min.", "r²SCAN single point (18 atoms, 144 k-points, spin-polarised): 8 s on 16 vCPUs (AMD EPYC).", "r²SCAN relaxation (18 atoms, 75 k-points, spin-polarised, 5 steps): 6 s on 16 vCPUs (AMD EPYC).", "r²SCAN single point with band energies, 2 runs (18 atoms, 144 k-points, spin-polarised): 11 s (bands at 43 k-points) and 11 s (bands at 12 k-points) on 16 vCPUs (Intel Xeon).", "r²SCAN single point with band energies (18 atoms, 32 k-points, bands at 11 k-points, spin-polarised): 14 s on 4 vCPUs (Intel Xeon).", "r²SCAN+SOC single point with band energies, 2 runs (18 atoms, 32 k-points): 14 s (bands at 11 k-points) and 18 s (with a search for the band edges over many further k-points) on 16 vCPUs (Intel Xeon).", "Together these used 38 vCPU-minutes."]}}